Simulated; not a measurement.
{"formula": "Sr3Ga3Ge2SbO14", "space_group": "P321", "property": "large polarons", "method": {"name": "r²SCAN, by Fröhlich's model and Feynman's solution of it, from the band masses, the Born charges and the vibrations at Γ", "program": "dft", "known_error": "In our tests on six simple semiconductors and halides, the electrons' coupling lay within 20% of the value that follows from measurements in five (listed by Devreese, arXiv:cond-mat/0004497) and was half of it in CuCl (whose measured phonon we took from memory), and holes, edges of d or f bands and compounds of Pb, Bi or Po weren't tested."}, "notes": ["Spin–orbit coupling is left out. Where the edge is made of the p, d or f levels of Sb, it can change a mass severalfold, and the other values change with the mass.", "Masses are in electron masses, at the polar phonons' energy from each band edge, and α is the Fröhlich coupling. The model leaves out short-range forces, which can trap a carrier whatever its α.", "Here k is in the reciprocal vectors of the cell that is given.", "The remaining notes are on the crystal's structure and ground state.", "The gap in r²SCAN is typically 20 to 30% too narrow, by our tests."], "caution": "Some of these results are doubtful; see the notes after them.", "structure": {"cell": {"a": 8.38, "c": 5.13}, "sites": [["Sr", "3e", 0.4284, 0, 0], ["Ga", "3f", 0.7548, 0, 0.5], ["Ge", "2d", "1/3", "2/3", 0.4715], ["Sb", "1a", 0, 0, 0], ["O", "2d", "1/3", "2/3", 0.8059], ["O", "6g", 0.0897, 0.2187, 0.769], ["O", "6g", 0.16, 0.6974, 0.3239]], "relaxed_in": "r²SCAN", "starting_structure": "a calculated one from the Materials Cloud three-dimensional crystals database, as copied in the data set Massive Atomic Diversity"}, "values": {"electron_frohlich_coupling": 2.71, "electron_polaron_binding_meV": 125, "electron_polaron_mass_m_e": 0.67, "hole_frohlich_coupling": 11.8, "hole_polaron_binding_meV": null, "hole_polaron_mass_m_e": null, "mean_longitudinal_polar_phonon_meV": 44}, "ground_state": {"method": "r²SCAN", "program": "dft", "energy_above_hull_meV_per_atom": 0, "magnetic_order": "none"}, "notes_on_the_results": {"notes": ["ε∞ is 3.25 and ε₀ is 13.1, and 1/ε∞ − 1/ε₀, as a mean over directions, is 0.230. The longitudinal polar modes that screen most lie between 13 and 101 meV. One mean stands for them only roughly.", "Electrons, at Γ: the conductivity mass is 0.39, and α uses ⟨√m⟩² = 0.39. Summed over the polar modes, α is 2.71, and with a mean phonon of 44 meV the length √(ħ/2mω) is 14.9 Å. The polaron is bound by 125 meV, and its mass is 0.67.", "Holes, at a point near k = (0, 0, 0.4): the conductivity mass is 7.1, and α uses ⟨√m⟩² = 7.4. Summed over the polar modes, α is 11.77, and with a mean phonon of 45 meV the length √(ħ/2mω) is 3.4 Å. The polaron is bound by 783 meV, and its mass is 1900. The polaron's binding and mass count as no value, since so strongly coupled a carrier may well trap itself and hop, which a large polaron's model doesn't describe."]}, "run_times": {"this_property": ["r²SCAN DFPT Γ-point phonons, permittivity and Born charges with their ground state (23 atoms, 36 k-points, 36-point k-mesh for the density and further k-points of its own for the field's response): 70 s on 16 vCPUs (AMD EPYC).", "r²SCAN single point with band energies, 2 runs (23 atoms, 36 k-points): 20 s (bands at 70 k-points) and 22 s (bands at 56 k-points) on 16 vCPUs (AMD EPYC).", "r²SCAN single point with band energies, 3 runs (23 atoms, 36 k-points): from 27 s (bands at 15 k-points) to 29 s (bands at 21 k-points) on 4 vCPUs (AMD EPYC), summing to 83 s.", "Together these used 35 vCPU-minutes."]}}